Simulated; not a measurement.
{"formula": "Li(O2)4", "space_group": "R-3m", "property": "lattice thermal conductivity", "of": {"temperature_K": 600}, "method": {"name": "the phonons' Boltzmann equation with three-phonon, four-phonon and isotope scattering but none by electrons or spins, and wave-like tunnelling between branches, on forces from r²SCAN", "program": "The DFT code, phono3py 4.13 and FourPhonon 1.3, with our own scripts for the force constants", "known_error": "Our test against measurement left out runs that failed such a check."}, "notes": ["An element's sites are numbered in the order in which the structure lists them.", "The supercells' electrons are smeared by 0.2 eV, which weakens any anomaly that comes from the Fermi surface.", "Wavevectors q are in the reciprocal axes of the conventional cell.", "The remaining notes are on the crystal's structure and ground state.", "r²SCAN can give a metal moments that are too large, or that the real one lacks, and can choose the wrong order."], "caution": "Some of these results are doubtful; see the notes after them.", "values": {"conductivity_W_per_m_K": null}, "structure": {"cell": {"a": 5.764, "c": 11.387}, "sites": [["Li", "3a", 0, 0, 0], ["O", "6c", 0, 0, 0.4472], ["O", "18h", 0.1661, 0.8339, 0.7789]], "relaxed_in": "r²SCAN", "starting_structure": "a calculated one from the Materials Project"}, "ground_state": {"method": "r²SCAN", "program": "dft", "energy_above_hull_meV_per_atom": 56, "magnetic_order": "ferrimagnetic", "kind_of_order_is_decided_in_this_method": false}, "notes_on_the_results": {"notes": ["The conductivity isn't settled, since the fitted force constants miss the harmonic forces by 12.6%, where the limit is 5%. That is a failure of the fit, which in a magnet or a metal can come of the electrons changing their state as the atoms move.", "The fitted force constants miss the cubic forces by 25.7%, where the limit is 25%. That is a failure of the fit, which in a magnet or a metal can come of the electrons changing their state as the atoms move. Its phonons' widths are on average 85.1% of their frequencies, counting none as over 100%, where we trust this perturbation theory only up to 8%. Without four-phonon scattering, whose calculated rates are unsure once they are so high, the mean width would be 32.4%. The solution itself came to 1.61 W/(m K), as a mean over directions. That and the figures below may be far off, and count as no values. In our tests, crystals that were too anharmonic mostly came out at 0.4 to 0.9 times their measured conductivities, but CuI at 4 times. The force constants were fitted to the forces in 90 randomly displaced supercells, without the long-range forces of Born charges, which need a gap.", "By direction, the solution came to 0.19 W/(m K) in the plane of a and b, and 4.46 along c.", "The forces are those of the ferrimagnetic state that was calculated, at 0 K. Heat that the spins carry is left out, and so is their scattering of phonons. That scattering would lower the lattice's part, above all where the spins are disordered. In r²SCAN the crystal has no gap, or one of under 0.1 eV. Heat that electrons carry, which is most of a good metal's, is left out, and so is their scattering of phonons. In our test, InAs, InSb and black phosphorus, whose calculated gaps are under 0.1 eV, came within 13% of their measured conductivities. Cu, TiC and θ-TaN came within 15% of the lattice's part in published calculations that have that scattering, but W was 4 times as high. Al was about 2 to 3.5 times as high as published even without it. TiN, HfN, TaC and NbC, which were checked for their high values, were 4 to 9 times as high as published lattice parts.", "The heat capacity is 3.06 MJ/(m³ K). In displacements as large as classical thermal motion's, the cubic forces are 30% of the harmonic ones. The strongest bonds set that figure, which says little of a loosely held atom. Over all the modes, most of which carry little heat, the phonons' widths are on average 85.1% of their frequencies, and would be 32.4% without four-phonon scattering. Four-phonon collisions make 53% of the scattering of those that carry the heat.", "Half of the heat is carried by phonons below 53 cm⁻¹, and nine tenths below 180, in a spectrum that reaches 1568 and whose widest gap runs from 388 to 1302. Half is carried by free paths of over 0.28 nm, in modes that hold 1.0% of the heat capacity. Half is carried by phonons that are faster than 2.2 km/s, and half by those that live longer than 0.13 ps. These medians follow whichever modes still carry the heat, so more scattering can raise them. Those figures are of the mean over directions. In the worst one, half of the heat is carried by modes that hold 1.1% of the heat capacity, and the carriers' velocities have a median component that way of 1.3 km/s, and their lifetimes a median of 0.09 ps. In the best, those are 0.44%, 1.9 km/s and 0.18 ps.", "By frequency, in steps of 50 cm⁻¹ from zero, the shares of the heat are 48, 23, 11, 9, 1, 2 and 0%, with 5% above 350. By branch, counted from the lowest at each wavevector, the first 6 carry 18, 24, 22, 3, 3 and 3%, and the other 21 together 27%.", "These are the 8 modes with the largest shares of the heat on this mesh of 1,215 wavevectors, each with its number of equivalent wavevectors, its frequency, speed and lifetime, and their joint share: branch 3 at q = (1/9, 0, 0), ×6, 27 cm⁻¹, 3.5 km/s, 0.68 ps, 4.4%; branch 3 at q = (0, 1/9, 1/5), ×6, 37 cm⁻¹, 4.1 km/s, 0.43 ps, 3.2%; branch 1 at q = (0, 0, 1/5), ×2, 15 cm⁻¹, 2.6 km/s, 3.3 ps, 3.1%; branch 2 at q = (0, 0, 1/5), ×2, 15 cm⁻¹, 2.6 km/s, 3.3 ps, 3.1%; branch 3 at q = (0, 0, 1/5), ×2, 28 cm⁻¹, 4.7 km/s, 0.91 ps, 2.9%; branch 2 at q = (0, 1/9, 1/5), ×6, 29 cm⁻¹, 2.9 km/s, 0.71 ps, 2.6%; branch 1 at q = (1/9, 0, 0), ×6, 16 cm⁻¹, 1.9 km/s, 1.2 ps, 2.4%; branch 3 at q = (1/9, 0, 1/5), ×6, 36 cm⁻¹, 3.6 km/s, 0.43 ps, 2.4%. The modes nearest Γ also stand for the longer waves that the mesh misses, so their shares, and those of the lowest frequencies, depend on the mesh. The four-phonon rates are sampled at random, so the lifetime and share of a mode that is scattered mostly that way can be far off.", "It would be 17% higher without four-phonon scattering, the same with one isotope of each element, and the same by relaxation times. Tunnelling between modes gives 96% of it, or 1.5 W/(m K), which is left out of the shares of the heat above. In grains of 100 nm, whose walls scatter every phonon, it is 1.61 W/(m K), or 100% as much. That includes 1.5 W/(m K) of tunnelling, which was calculated again with the walls' scattering added to the modes' widths. Of the heat in those grains, tunnelling aside, half is carried below 53 cm⁻¹ and nine tenths below 182, and the lowest three branches carry 64%. With tunnelling, the conductivity within such a grain is 0.19 W/(m K) along a, 0.19 along b and 4.45 along c. Tunnelling isn't calculated again for the mean values without four-phonon scattering and with one isotope of each element, but is held at 1.5 W/(m K).", "By the fitted force constants, the lowest optical mode at Γ is 68 cm⁻¹, moving the atoms mostly perpendicular to c, with 100% of its kinetic energy on O (100% on O2); and the lowest mode of the waves that double the cell, at q = (0, 0, 3/2), is 53 cm⁻¹, moving the atoms mostly perpendicular to c, with 100% of its kinetic energy on O (100% on O2). A mode can be low because its atoms are heavy, so these shares needn't show which atom is held most loosely.", "At 600 K its phonons are strongly damped. Heat then also shifts their frequencies, which is left out, and can change the value by a third or more. The widths and the four-phonon share may be too high, and the conductivity too low, since the crystal has stiff bonds, with phonons up to 1568 cm⁻¹, and where such bonds swing, as in a molecular ion, this method can overstate four-phonon scattering.", "A separate calculation of its harmonic spectrum, by frozen waves, found no imaginary mode at its own wavevectors.", "The remaining notes are on the crystal's structure and ground state.", "The crystal's relaxation moved far from the starting structure.", "The crystal's relaxation began in space group C2 with 9 atoms in the primitive cell, and ended within 0.03 Å of the higher symmetry of space group R-3m.", "The magnetic order is undecided, since the lowest states are too close to rank with confidence.", "The crystal's O₂ or O₃ groups have unpaired electrons, which r²SCAN spreads into a band. The superoxides of K, Rb and Cs are really insulators (Kováčik et al., 2012, arXiv:1206.1423), and this crystal may well be one too."]}, "run_times": {"this_property": ["Drawing of randomly displaced supercells: 2 s on 4 vCPUs (AMD EPYC).", "r²SCAN single point, 104 runs (spin-polarised): from 10 s (27 atoms, 50 k-points) to 42 s (36 atoms, 50 k-points) on 16 vCPUs, summing to 40 min.", "phono3py and FourPhonon, phonon Boltzmann transport with three-phonon scattering and randomly sampled four-phonon processes, after a fit of force constants to given forces (9 atoms, 1,215 three-phonon q-points): 2.2 min on 16 vCPUs (Intel Xeon).", "Together these used 11 vCPU-hours."]}}